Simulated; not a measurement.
{"formula": "RhOF", "space_group": "Pmmn", "property": "orbital make-up of the electronic states", "method": {"name": "r²SCAN+rVV10, with Löwdin's projections of the states", "program": "our DFT code", "known_error": "In our tests on 61 crystals, our DFT code and VASP agreed within 0.05 eV on a centre and 1 point on a share nine times in ten, but another choice of orbitals often changes a share by 10 to 60% of itself, and typically moves a centre by 0.1 eV, or by 0.3 for an early metal's d and 0.7 for a metal's p."}, "notes": ["Our DFT code projects the states on free atoms' orbitals, made orthogonal by Löwdin's method, and our own script averages over energy, so counts and shares are approximate.", "A shell's centre is the mean energy of the middle 80% of its filled states, over all its element's atoms, and its marks are the means around their 10% and 90% points. Its count includes its share of the bonds, so a formally empty shell has one too.", "What a shell has below the lowest energy that is counted, as in the 2s bands of N, O and F, is left out, so its count can be short.", "Energies are from the valence-band top, and states are counted down to −12 eV. A shell may have gaps between its marks, so its centre is a mean and needn't be a level. Weight in a distant band can pull a mark far out, and the centre too.", "The shares of the highest filled and the lowest empty state are means over any states that are degenerate with them. Those within 0.3 eV can differ, since a flatter band nearby can outweigh that state.", "The rest of the states lies in shells that aren't named, such as most elements' outer s, or in no orbital, as between the atoms. Most metals' empty p shells aren't projected on, so their neighbours' counts and shares take in part of that weight."], "caution": "The crystal's structure or ground state is in some doubt; see the notes after the results.", "structure": {"origin_choice": 2, "cell": {"a": 3.087, "b": 4.016, "c": 5.502}, "sites": [["Rh", "2a", 0.25, 0.25, 0.157], ["O", "2b", 0.25, 0.75, 0.0806], ["F", "2b", 0.25, 0.75, 0.6058]], "relaxed_in": "r²SCAN+rVV10", "starting_structure": "a calculated one from the Open Quantum Materials Database"}, "values": {"filled_shells": {"Rh 4d": {"electrons_per_atom": 7.2, "centre_eV": -2.68, "lower_mark_eV": -7.1, "upper_mark_eV": -0.8}, "O 2p": {"electrons_per_atom": 4.8, "centre_eV": -5.62, "lower_mark_eV": -7.6, "upper_mark_eV": -2.2}, "F 2p": {"electrons_per_atom": 5.5, "centre_eV": -5.3, "lower_mark_eV": -7.0, "upper_mark_eV": -2.8}}, "shares_within_0.3_eV_of_the_valence_band_top_percent": {"Rh 4d": 67, "O 2p": 21, "F 2p": 10, "the rest": 2}, "shares_within_0.3_eV_of_the_conduction_band_bottom_percent": {"Rh 4d": 75, "F 2p": 7, "O 2p": 5, "the rest": 13}, "shares_of_the_highest_filled_state_percent": {"Rh 4d": 63, "O 2p": 25, "F 2p": 10, "the rest": 1}, "shares_of_the_lowest_empty_state_percent": {"Rh 4d": 78, "F 2p": 6, "O 2p": 1, "the rest": 15}}, "ground_state": {"method": "r²SCAN+rVV10", "program": "our DFT code", "energy_above_hull_meV_per_atom": 65, "magnetic_order": "none"}, "notes_on_the_results": {"notes": ["The remaining notes are on the crystal's structure and ground state.", "In our tests on compounds of Rh, Ir, Pd, Pt or Au with oxygen or a halogen, so narrow a gap in r²SCAN+rVV10 was typically 45 to 65% narrower than HSE06's, which may itself be too wide."]}, "run_times": {"this_property": ["Our DFT code, r²SCAN+rVV10 single point with density of states (6 atoms, 420 k-points, 2,520-point k-mesh for the density of states): 10 s on 16 vCPUs (AMD EPYC)."]}}